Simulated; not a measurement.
{"series": "Li through sheets with one chalcogen vacancy in the upper face", "what_changes": "the sheet", "about": "These values are gathered from the members' own records, and the series may have further members that aren't given here. A pair of members is compared in the methods that have both. The methods disagree on it if two put it in opposite orders, each by more than any stated margin, and it's otherwise too close to tell if one is within that margin. Signs are counted likewise. A percentage is null where the mean size is within the margin. Agreement between methods doesn't show that they're right.", "quantities": [{"quantity": "the barrier for one neutral atom to pass through, from where it lands on the upper face (0 where it falls into the opening; a low one can hide a deep trap, as it leaves out the energy to get away), in eV", "methods_and_checks": ["Plane-wave PAW DFT in our DFT code, on a neutral, free-standing sheet. r²SCAN+rVV10 (in TaS₂ and NbS₂, rev-vdW-DF2) relaxed the minima and paths, which the learned potential PET-MAD-S 1.6 proposed, and the other functionals are single points at its structures. The barriers are unchecked, as we found no measured one for a metal's passage through a known opening. Against related measurements, mostly on supported sheets or bulk crystals, r²SCAN+rVV10 missed two of our marks. Taking a top under the free atom's energy plus 0.3 eV as passable, it gave 4 of 5 reported outcomes (3 of them inferred with DFT's help), but not the only one that was blocked, Au at bilayer silica. For K on graphene it gave a binding 46% (0.46 eV) stronger, and a height just over 7% lower, than those on graphite, against marks of 25% and 7%. It met our marks on 6 bond lengths in graphene's holes (1.2% off on average; 4 are EXAFS fits of N-doped carbon powders) and on adatoms' sites and magnetism (5 of 6 right, but not Co's site). The search can miss a lower path or minimum. A second one, with other random starts and twice the effort, moved 5 of 58 random cases' barriers by over 0.1 eV: one down by 0.4 eV (53%), and four up by 8 to 14%. Another learned potential led DFT to a barrier over 0.1 eV lower in 2 of 27 (by 4 to 5%), and to such a deeper minimum in 1 of 28 (by 7% of its binding). Cells about twice as large moved 10 barriers by 0.05 eV on average (1.5% of their mean, but 45% of the smallest), and their binding energies by up to 7%, though the cases that depend most on the k-mesh weren't among them. In 4 cases VASP, on the same structures, differed by up to 0.02 eV in the barrier (at most 8%) and up to 0.13 eV in the binding energy (29% of that one)."], "members": [{"member": "monolayer 1H-MoSe₂", "note": "The top is a crossing of two electronic states, and not a smooth saddle. Other functionals would put that crossing elsewhere, so their single points there are probably too low.", "r²SCAN+rVV10": 3.65, "HSE06+rVV10": 3.44, "rev-vdW-DF2": 3.79, "RPBE": 3.76}, {"member": "monolayer 1H-MoS₂", "note": "In r²SCAN+rVV10 the cell's moment is 1 μB at the upper landing and 3 at the top, so the barrier assumes that the spin changes freely on the way.", "r²SCAN+rVV10": 4.92, "HSE06+rVV10": 4.69, "rev-vdW-DF2": 5.05, "RPBE": 5.06}, {"member": "monolayer 1H-MoTe₂", "r²SCAN+rVV10": 2.46, "HSE06+rVV10": 2.31, "rev-vdW-DF2": 2.52, "RPBE": 2.5}, {"member": "monolayer 1H-NbS₂", "note": "On the way from below the atom meets a trap, out of which it has to climb about 3.3 eV in rev-vdW-DF2, more than the barrier from that side.", "rev-vdW-DF2": 3.3, "r²SCAN+rVV10": 3.5, "RPBE": 3.06}, {"member": "monolayer 1H-TaS₂", "rev-vdW-DF2": 3.73, "r²SCAN+rVV10": 3.86, "RPBE": 3.77}, {"member": "monolayer 1H-WSe₂", "note": "The path crosses the sheet about 3.7 Å from the defect's middle, and so beside the opening.", "r²SCAN+rVV10": 3.83, "HSE06+rVV10": 3.82, "rev-vdW-DF2": 3.73, "RPBE": 3.78}, {"member": "monolayer 1H-WS₂", "note": "The path crosses the sheet about 3.6 Å from the defect's middle, and so beside the opening.", "r²SCAN+rVV10": 5.38, "HSE06+rVV10": 5.34, "rev-vdW-DF2": 5.33, "RPBE": 5.42}, {"member": "monolayer 1T-HfSe₂", "note": "A trap lies on the path, out of which the atom has to climb about 1.7 eV in r²SCAN+rVV10, more than the barrier from above. The finer k-mesh moved r²SCAN+rVV10's barrier from 1.24 to 1.49 eV, so it probably depends on the cell's size too. On that mesh the guest leaves a band partly filled, which at this coverage costs an energy that a lone atom wouldn't pay.", "r²SCAN+rVV10": 1.49, "HSE06+rVV10": 1.55, "rev-vdW-DF2": 1.11, "RPBE": 1.23}, {"member": "monolayer 1T-HfS₂", "note": "A trap lies on the path, out of which the atom has to climb about 2.4 eV in r²SCAN+rVV10, more than the barrier from above.", "r²SCAN+rVV10": 2.19, "HSE06+rVV10": 2.27, "rev-vdW-DF2": 1.86, "RPBE": 1.99}, {"member": "monolayer 1T-PtSe₂", "r²SCAN+rVV10": 1.18, "HSE06+rVV10": 1.15, "rev-vdW-DF2": 1.18, "RPBE": 1.18}, {"member": "monolayer 1T-PtS₂", "r²SCAN+rVV10": 1.87, "HSE06+rVV10": 1.81, "rev-vdW-DF2": 1.89, "RPBE": 1.94}, {"member": "monolayer 1T-SnS₂", "r²SCAN+rVV10": 1.47, "HSE06+rVV10": 1.47, "rev-vdW-DF2": 1.23, "RPBE": 1.11}, {"member": "monolayer 1T-TiS₂", "r²SCAN+rVV10": 2.21, "HSE06+rVV10": 2.05, "rev-vdW-DF2": 2.1, "RPBE": 2.15}, {"member": "monolayer 1T-ZrS₂", "r²SCAN+rVV10": 2.21, "HSE06+rVV10": 2.04, "rev-vdW-DF2": 2.02, "RPBE": 2.1}, {"member": "monolayer GaS", "r²SCAN+rVV10": 1.52, "HSE06+rVV10": 1.5, "rev-vdW-DF2": 1.38, "RPBE": 1.38}, {"member": "monolayer GaSe", "r²SCAN+rVV10": 1.08, "HSE06+rVV10": 1.07, "rev-vdW-DF2": 0.93, "RPBE": 0.93}, {"member": "monolayer InSe", "r²SCAN+rVV10": 1.18, "HSE06+rVV10": 1.15, "rev-vdW-DF2": 1.1, "RPBE": 1.12}], "agreement": {"margin": 0.1, "all methods": {"on_each_member's_sign": {"agree": 17, "disagree": 0}, "on_each_pair's_order": {"agree": 118, "disagree": 3, "too_close_to_tell": 15}}, "rev-vdW-DF2 against r²SCAN+rVV10": {"on_each_member's_sign": {"agree": 17, "disagree": 0}, "on_each_pair's_order": {"agree": 120, "disagree": 0, "too_close_to_tell": 16}, "mean_difference": -0.103, "mean_absolute_difference_as_percent_of_the_mean_size": 5.6, "mean_absolute_difference_in_changes_between_members_as_percent_of_their_mean_size": 11.0}, "RPBE against r²SCAN+rVV10": {"on_each_member's_sign": {"agree": 17, "disagree": 0}, "on_each_pair's_order": {"agree": 120, "disagree": 0, "too_close_to_tell": 16}, "mean_difference": -0.0894, "mean_absolute_difference_as_percent_of_the_mean_size": 5.3, "mean_absolute_difference_in_changes_between_members_as_percent_of_their_mean_size": 11.9}, "HSE06+rVV10 against r²SCAN+rVV10": {"on_each_member's_sign": {"agree": 15, "disagree": 0}, "on_each_pair's_order": {"agree": 95, "disagree": 0, "too_close_to_tell": 10}, "mean_difference": -0.0653, "mean_absolute_difference_as_percent_of_the_mean_size": 3.4, "mean_absolute_difference_in_changes_between_members_as_percent_of_their_mean_size": 7.3}}}, {"quantity": "the atom's binding energy in the deepest minimum that was found at the opening with the sheet's atoms in their places, from the free atom (positive where it binds), in eV", "methods_and_checks": ["Plane-wave PAW DFT in our DFT code, on a neutral, free-standing sheet. r²SCAN+rVV10 (in TaS₂ and NbS₂, rev-vdW-DF2) relaxed the minima and paths, which the learned potential PET-MAD-S 1.6 proposed, and the other functionals are single points at its structures. The barriers are unchecked, as we found no measured one for a metal's passage through a known opening. Against related measurements, mostly on supported sheets or bulk crystals, r²SCAN+rVV10 missed two of our marks. Taking a top under the free atom's energy plus 0.3 eV as passable, it gave 4 of 5 reported outcomes (3 of them inferred with DFT's help), but not the only one that was blocked, Au at bilayer silica. For K on graphene it gave a binding 46% (0.46 eV) stronger, and a height just over 7% lower, than those on graphite, against marks of 25% and 7%. It met our marks on 6 bond lengths in graphene's holes (1.2% off on average; 4 are EXAFS fits of N-doped carbon powders) and on adatoms' sites and magnetism (5 of 6 right, but not Co's site). The search can miss a lower path or minimum. A second one, with other random starts and twice the effort, moved 5 of 58 random cases' barriers by over 0.1 eV: one down by 0.4 eV (53%), and four up by 8 to 14%. Another learned potential led DFT to a barrier over 0.1 eV lower in 2 of 27 (by 4 to 5%), and to such a deeper minimum in 1 of 28 (by 7% of its binding). Cells about twice as large moved 10 barriers by 0.05 eV on average (1.5% of their mean, but 45% of the smallest), and their binding energies by up to 7%, though the cases that depend most on the k-mesh weren't among them. In 4 cases VASP, on the same structures, differed by up to 0.02 eV in the barrier (at most 8%) and up to 0.13 eV in the binding energy (29% of that one)."], "members": [{"member": "monolayer 1H-MoSe₂", "note": "The top is a crossing of two electronic states, and not a smooth saddle. Other functionals would put that crossing elsewhere, so their single points there are probably too low.", "r²SCAN+rVV10": 2.63, "HSE06+rVV10": 2.79, "rev-vdW-DF2": 2.4, "RPBE": 2.17}, {"member": "monolayer 1H-MoS₂", "r²SCAN+rVV10": 2.76, "HSE06+rVV10": 2.89, "rev-vdW-DF2": 2.54, "RPBE": 2.3}, {"member": "monolayer 1H-MoTe₂", "r²SCAN+rVV10": 2.62, "HSE06+rVV10": 2.85, "rev-vdW-DF2": 2.39, "RPBE": 2.19}, {"member": "monolayer 1H-NbS₂", "rev-vdW-DF2": 3.49, "r²SCAN+rVV10": 3.63, "RPBE": 3.24}, {"member": "monolayer 1H-TaS₂", "rev-vdW-DF2": 3.3, "r²SCAN+rVV10": 3.42, "RPBE": 3.04}, {"member": "monolayer 1H-WSe₂", "note": "The path crosses the sheet about 3.7 Å from the defect's middle, and so beside the opening.", "r²SCAN+rVV10": 2.35, "HSE06+rVV10": 2.44, "rev-vdW-DF2": 2.15, "RPBE": 1.92}, {"member": "monolayer 1H-WS₂", "note": "The path crosses the sheet about 3.6 Å from the defect's middle, and so beside the opening.", "r²SCAN+rVV10": 2.44, "HSE06+rVV10": 2.51, "rev-vdW-DF2": 2.26, "RPBE": 2.01}, {"member": "monolayer 1T-HfSe₂", "note": "In r²SCAN+rVV10 a minimum away from the opening lies 0.09 eV deeper. The finer k-mesh moved r²SCAN+rVV10's barrier from 1.24 to 1.49 eV, so it probably depends on the cell's size too. On that mesh the guest leaves a band partly filled, which at this coverage costs an energy that a lone atom wouldn't pay.", "r²SCAN+rVV10": 2.44, "HSE06+rVV10": 2.38, "rev-vdW-DF2": 2.43, "RPBE": 2.2}, {"member": "monolayer 1T-HfS₂", "note": "In r²SCAN+rVV10 a minimum away from the opening lies 0.12 eV deeper.", "r²SCAN+rVV10": 2.58, "HSE06+rVV10": 2.49, "rev-vdW-DF2": 2.58, "RPBE": 2.35}, {"member": "monolayer 1T-PtSe₂", "r²SCAN+rVV10": 2.86, "HSE06+rVV10": 2.9, "rev-vdW-DF2": 2.66, "RPBE": 2.37}, {"member": "monolayer 1T-PtS₂", "r²SCAN+rVV10": 3.01, "HSE06+rVV10": 3.05, "rev-vdW-DF2": 2.77, "RPBE": 2.51}, {"member": "monolayer 1T-SnS₂", "r²SCAN+rVV10": 3.25, "HSE06+rVV10": 3.18, "rev-vdW-DF2": 3.21, "RPBE": 2.93}, {"member": "monolayer 1T-TiS₂", "r²SCAN+rVV10": 3.48, "HSE06+rVV10": 3.5, "rev-vdW-DF2": 3.31, "RPBE": 3.1}, {"member": "monolayer 1T-ZrS₂", "r²SCAN+rVV10": 2.99, "HSE06+rVV10": 2.88, "rev-vdW-DF2": 2.95, "RPBE": 2.75}, {"member": "monolayer GaS", "note": "In r²SCAN+rVV10 a minimum away from the opening lies 0.07 eV deeper.", "r²SCAN+rVV10": 2.27, "HSE06+rVV10": 2.19, "rev-vdW-DF2": 2.17, "RPBE": 1.91}, {"member": "monolayer GaSe", "note": "In r²SCAN+rVV10 a minimum away from the opening lies 0.07 eV deeper.", "r²SCAN+rVV10": 2.21, "HSE06+rVV10": 2.14, "rev-vdW-DF2": 2.09, "RPBE": 1.82}, {"member": "monolayer InSe", "r²SCAN+rVV10": 2.45, "HSE06+rVV10": 2.37, "rev-vdW-DF2": 2.33, "RPBE": 2.08}], "agreement": {"margin": 0.1, "all methods": {"on_each_member's_sign": {"agree": 17, "disagree": 0}, "on_each_pair's_order": {"agree": 102, "disagree": 4, "too_close_to_tell": 30}}, "rev-vdW-DF2 against r²SCAN+rVV10": {"on_each_member's_sign": {"agree": 17, "disagree": 0}, "on_each_pair's_order": {"agree": 112, "disagree": 0, "too_close_to_tell": 24}, "mean_difference": -0.139, "mean_absolute_difference_as_percent_of_the_mean_size": 5.0, "mean_absolute_difference_in_changes_between_members_as_percent_of_their_mean_size": 18.1}, "RPBE against r²SCAN+rVV10": {"on_each_member's_sign": {"agree": 17, "disagree": 0}, "on_each_pair's_order": {"agree": 114, "disagree": 0, "too_close_to_tell": 22}, "mean_difference": -0.382, "mean_absolute_difference_as_percent_of_the_mean_size": 13.7, "mean_absolute_difference_in_changes_between_members_as_percent_of_their_mean_size": 18.6}, "HSE06+rVV10 against r²SCAN+rVV10": {"on_each_member's_sign": {"agree": 15, "disagree": 0}, "on_each_pair's_order": {"agree": 83, "disagree": 0, "too_close_to_tell": 22}, "mean_difference": 0.0147, "mean_absolute_difference_as_percent_of_the_mean_size": 3.3, "mean_absolute_difference_in_changes_between_members_as_percent_of_their_mean_size": 28.6}}}]}